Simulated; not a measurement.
{"formula": "ZnAl2Se4", "space_group": "I-42m", "property": "Bader charges", "method": {"name": "r²SCAN, with Bader's analysis of the density", "program": "our DFT code", "known_error": "In our tests on over 100 crystals, our DFT code's and VASP's mean charges of an element differed by 0.01 e in the median, and by about 0.3 e at most, in perchlorates, where our DFT code's match a calculation with all the electrons."}, "notes": ["A Bader charge is not an oxidation state: in a salt it's usually smaller, and in an alloy it also counts how the atoms share the space.", "Our own script averages the atoms' charges, and gives any maximum of the density on a bond between two like atoms of a non-metal or metalloid to those atoms.", "The remaining notes are on the crystal's structure and ground state.", "The gap in r²SCAN is typically 20 to 30% too narrow, by our tests."], "caution": "The crystal's structure or ground state is in some doubt; see the notes after the results.", "values": {"mean_charges_e": {"Zn": 0.82, "Al": 2.22, "Se": -1.32}, "mean_basin_volumes_Å3": {"Zn": 14.6, "Al": 6.4, "Se": 35.2}}, "structure": {"cell": {"a": 5.453, "c": 11.308}, "sites": [["Zn", "2a", 0, 0, 0], ["Al", "4d", 0, 0.5, 0.25], ["Se", "8i", 0.2369, 0.2369, 0.3775]], "relaxed_in": "r²SCAN", "starting_structure": "a calculated one from the Alexandria database"}, "ground_state": {"method": "r²SCAN", "program": "our DFT code", "energy_above_hull_meV_per_atom": 9, "magnetic_order": "none"}, "notes_on_the_results": {"notes": ["The remaining notes are on the crystal's structure and ground state.", "The crystal lies 9 meV per atom above another structure of this formula, a measured one (COD 1537366) in space group I-4."]}, "run_times": {"this_property": ["Our DFT code, r²SCAN single point with Bader charges (7 atoms, 245 k-points): 13 s on 4 vCPUs (AMD EPYC)."]}}